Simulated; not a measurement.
{"formula": "Pb3O2(SeO3)", "space_group": "Cmc2_1", "property": "orbital make-up of the electronic states", "method": {"name": "r²SCAN+rVV10, with Löwdin's projections of the states", "program": "our DFT code", "known_error": "In our tests on 61 crystals, our DFT code and VASP agreed within 0.05 eV on a centre and 1 point on a share nine times in ten, but another choice of orbitals often changes a share by 10 to 60% of itself, and typically moves a centre by 0.1 eV, or by 0.3 for an early metal's d and 0.7 for a metal's p."}, "notes": ["Our DFT code projects the states on free atoms' orbitals, made orthogonal by Löwdin's method, and our own script averages over energy, so counts and shares are approximate.", "A shell's centre is the mean energy of the middle 80% of its filled states, over all its element's atoms, and its marks are the means around their 10% and 90% points. Its count includes its share of the bonds, so a formally empty shell has one too.", "What a shell has below the lowest energy that is counted, as in the 2s bands of N, O and F, is left out, so its count can be short.", "Energies are from the valence-band top, and states are counted down to −12 eV, or −17 for Pb 6s. A shell may have gaps between its marks, so its centre is a mean and needn't be a level. Weight in a distant band can pull a mark far out, and the centre too.", "The shares of the highest filled and the lowest empty state are means over any states that are degenerate with them. Those within 0.3 eV can differ, since a flatter band nearby can outweigh that state.", "The rest of the states lies in shells that aren't named, such as most elements' outer s, or in no orbital, as between the atoms.", "These states are calculated without spin–orbit coupling, which would split Pb 6p and Se 4p.", "The remaining notes are on the crystal's structure and ground state.", "The gap in r²SCAN+rVV10 is typically 20 to 30% too narrow, by our tests.", "With spin–orbit coupling a gap in r²SCAN+rVV10 is usually too narrow, so it needn't be nearer the real one than the gap without."], "structure": {"cell": {"a": 10.523, "b": 10.64, "c": 5.728}, "sites": [["Pb", "4a", 0, 0.1182, 0], ["Pb", "8b", 0.2469, 0.1146, 0.4993], ["Se", "4a", 0, 0.3721, 0.5542], ["O", "4a", 0, 0.2198, 0.4664], ["O", "8b", 0.1284, 0.4308, 0.4063], ["O", "8b", 0.134, 0.0026, 0.2364]], "relaxed_in": "r²SCAN+rVV10", "starting_structure": "a measured one from the Crystallography Open Database"}, "values": {"filled_shells": {"Pb 6s": {"electrons_per_atom": 1.7, "centre_eV": -5.85, "lower_mark_eV": -7.8, "upper_mark_eV": -0.9}, "Pb 6p": {"electrons_per_atom": 1.1, "centre_eV": -2.77, "lower_mark_eV": -6.0, "upper_mark_eV": -0.9}, "Se 4p": {"electrons_per_atom": 2.1, "centre_eV": -5.25, "lower_mark_eV": -7.3, "upper_mark_eV": -1.7}, "O 2p": {"electrons_per_atom": 4.9, "centre_eV": -2.84, "lower_mark_eV": -6.6, "upper_mark_eV": -1.0}}, "shares_within_0.3_eV_of_the_valence_band_top_percent": {"O 2p": 61, "Pb 6s": 24, "Pb 6p": 11, "Se 4p": 1, "the rest": 3}, "shares_within_0.3_eV_of_the_conduction_band_bottom_percent": {"Pb 6p": 55, "O 2p": 17, "Se 4p": 10, "Pb 6s": 2, "the rest": 15}, "shares_of_the_highest_filled_state_percent": {"O 2p": 64, "Pb 6s": 26, "Pb 6p": 8, "the rest": 3}, "shares_of_the_lowest_empty_state_percent": {"Pb 6p": 53, "O 2p": 22, "Se 4p": 9, "Pb 6s": 1, "the rest": 15}}, "ground_state": {"method": "r²SCAN+rVV10", "program": "our DFT code", "energy_above_hull_meV_per_atom": 0, "magnetic_order": "none"}, "run_times": {"this_property": ["Our DFT code, r²SCAN+rVV10 single point with density of states (18 atoms, 80 k-points, 640-point k-mesh for the density of states): 51 s on 16 vCPUs (AMD EPYC)."]}}